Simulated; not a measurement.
{"formula": "C9H5N3", "space_group": "P2_1/c", "property": "point defect", "of": {"defect": "O on N's site", "site": ["N", "4e", 0.2703, 0.0805, 0.1102]}, "method": {"name": "DD-RSH-CAM supercell at one k-point, with the atoms held where r²SCAN+rVV10 left them after a search in PBEsol, and corrected for its size", "program": "VASP 6.6.1, with our DFT code for the band gap and the permittivities, and pydefect 0.10.1 for the correction", "known_error": "Seventeen donors' levels were 0.19 eV from measured ones on average, but the six deeper than 0.1 eV were 0.4 off and the worst 1.7."}, "notes": ["The remaining notes are on the crystal's structure and ground state.", "In a crystal of molecules, the gap in r²SCAN+rVV10 was typically 35 to 45% narrower than by G₀W₀ in our tests."], "caution": "Some of these results are doubtful; see the notes after them.", "structure": {"cell": {"a": 3.74, "b": 18.731, "c": 10.029, "beta": 92.03}, "sites": [["C", "4e", 0.0531, 0.1709, 0.4206], ["C", "4e", 0.1231, 0.1057, 0.4776], ["C", "4e", 0.1654, 0.2346, 0.4849], ["C", "4e", 0.3147, 0.1023, 0.6015], ["C", "4e", 0.3136, 0.6026, 0.6631], ["C", "4e", 0.3532, 0.233, 0.6048], ["C", "4e", 0.3509, 0.028, 0.1642], ["C", "4e", 0.4341, 0.167, 0.6653], ["C", "4e", 0.4354, 0.5389, 0.7265], ["H", "4e", 0.0303, 0.0564, 0.4315], ["H", "4e", 0.0947, 0.6743, 0.1741], ["H", "4e", 0.0989, 0.215, 0.9379], ["H", "4e", 0.1634, 0.6002, 0.5685], ["H", "4e", 0.4412, 0.2183, 0.1543], ["N", "4e", 0.2703, 0.0805, 0.1102], ["N", "4e", 0.3769, 0.6653, 0.7168], ["N", "4e", 0.3819, 0.0381, 0.6582]], "relaxed_in": "r²SCAN+rVV10", "starting_structure": "a measured one from the Crystallography Open Database"}, "values": {"stable_charges": null, "transition_levels": null}, "ground_state": {"method": "r²SCAN+rVV10", "program": "our DFT code", "energy_above_hull_meV_per_atom": 285, "magnetic_order": "none"}, "notes_on_the_results": {"notes": ["Charges from +1 to −1 were calculated, in a supercell of 204 atoms whose images lie 10.8 Å apart. There, at one mean-value k-point, away from Γ, VASP relaxed twelve defect structures with PBEsol, and then, with r²SCAN+rVV10, the best at each charge that the defect held. A relaxation stops, often at its first step in the second functional, once it is predicted to gain under 4 meV more in the first or 8 meV in the second, and that gain is counted. One that runs out of steps may have up to 50 meV left. The size correction (after Kumagai and Oba) uses a static permittivity of 2.7 to 4.3 by axis. Of three sites it is on the one that is lowest at a charge of +1, by 0.37 and 0.52 eV in PBEsol. Its other charges were started only there, and on another site its levels may differ.", "VASP then ran DD-RSH-CAM on three of the defect's structures and on the perfect cell, with the atoms held. Those are the states that were stable in r²SCAN or might become so, and the hybrid hasn't tested any other charge. The valence-band top is the perfect cell's highest level, moved by r²SCAN's step from its k-point to the true top, and the gap of 4.4 eV is DD-RSH-CAM's by our DFT code. DD-RSH-CAM's share of exact exchange falls from 100% at short range to 32% at long range, which is the inverse of the crystal's electronic permittivity, and is half way between at 0.4 Å.", "Its levels in DD-RSH-CAM aren't settled, since at a charge of −1 a carrier has a wide orbital, which in so small a cell gains up to 0.4 eV too much by exchange with itself.", "Counting from the valence-band top, the study from r²SCAN+rVV10's energies, in HSE06's gap of 3.1 eV, has (+1/0) at 1.25 eV. That puts (+1/0) 1.88 eV below HSE06's conduction-band bottom.", "These further numbers aren't settled. By DD-RSH-CAM's own states, at +1, 0 and −1, (+1/0) lies 1.88 eV above the valence-band top, and (0/−1) lies 0.02 eV below the conduction-band bottom. The energy of so spread an electron depends on the cell. At its one k-point, the perfect crystal's lowest empty level lies 0.17 eV above the conduction-band bottom, and the electron gains up to 0.44 eV by exchange with itself."]}, "run_times": {"this_property": ["Our DFT code, r²SCAN DFPT permittivity and Born charges with their ground state (68 atoms, 20 k-points, further k-points of its own for the field's response): 56 s on 16 vCPUs (Intel Xeon).", "Our DFT code, RPA@r²SCAN dielectric matrix at one q-point with its ground state (68 atoms, 3 k-points, 2,929 empty bands, 100 eV screening cutoff): 5.2 min on 16 vCPUs (Intel Xeon).", "Our DFT code, DD-RSH-CAM single point (68 atoms, 12 k-points): 4.1 min on 32 vCPUs (Intel Xeon).", "Our DFT code, DD-RSH-CAM's screened stand-in single point with band energies (68 atoms, 12 k-points, bands at 2 k-points): 4.2 min on 32 vCPUs (Intel Xeon).", "Our DFT code, r²SCAN single point, 2 runs (68 atoms): 14 s (16 k-points) and 38 s (54 k-points) on 16 vCPUs (Intel Xeon).", "Our DFT code, r²SCAN single point with band energies, 3 runs (68 atoms): from 13 s (28 k-points, bands at 4 k-points) to 19 s (16 k-points, bands at 12 k-points) on 16 vCPUs, summing to 49 s.", "Our DFT code, HSE06 single point with band energies (68 atoms, 12 k-points, bands at 2 k-points): 5.1 min on 32 vCPUs (Intel Xeon).", "Our DFT code, r²SCAN DFPT Γ-point phonons, permittivity and Born charges with their ground state (68 atoms, 20 k-points, further k-points of its own for the field's response): 2.5 min on 16 vCPUs (AMD EPYC).", "pydefect, finite-size charge corrections, 14 runs: 2 to 5 s each on 4 vCPUs, summing to 46 s.", "Its runs, timed or not, include those on the perfect crystal, and the semilocal search for the defect's structures."]}}